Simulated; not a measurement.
{"formula": "InGaP2", "space_group": "I-42d", "property": "lattice thermal conductivity", "of": {"temperature_K": 600}, "method": {"name": "the phonons' Boltzmann equation with three-phonon, four-phonon and isotope scattering, and wave-like tunnelling between branches, on forces from r²SCAN", "program": "The DFT code, phono3py 4.13 and FourPhonon 1.3, with our own scripts for the force constants", "known_error": "In our test of r²SCAN near 300 K on 44 crystals that are bonded in three dimensions, it lay typically 13% above single crystals' measured values and 50% above polycrystals', and one in ten was off by a factor of 2."}, "notes": ["In and Ga are ordered here on sites with like surroundings, over which a real sample may mix them at random. The conductivity is the ordered model's. Scattering by disorder is left out, so the disordered alloy's may be several times lower, above all where it mixes unlike masses.", "The conductivity is a mean over directions, for the perfect lattice as it is at 0 K, whether or not that survives to this temperature.", "The force constants were fitted to the forces in 140 randomly displaced supercells, with Born charges found by perturbation theory with r²SCAN.", "The strongest bonds set the cubic forces' share, which says little of a loosely held atom.", "The carriers' medians are weighted by the heat that each mode carries, and that of the free path needn't be the product of the other two. These medians follow whichever modes still carry the heat, so more scattering can raise them.", "Branches are counted from the lowest at each wavevector.", "The phonons' mesh has 1,210 wavevectors, and a listed mode's share of the heat is that of all its equivalent wavevectors together. The modes nearest Γ also stand for the longer waves that the mesh misses, so their shares, and those of the lowest frequencies, depend on the mesh. The four-phonon rates are sampled at random, so the lifetime and share of a mode that is scattered mostly that way can be far off.", "Tunnelling between branches is in the conductivity, and is left out of the shares of the heat and of the medians. Tunnelling isn't calculated again for any figure in grains, with one isotope or without four-phonon scattering.", "The grains' walls are taken to scatter every phonon.", "Wavevectors q are in the reciprocal axes of the conventional cell.", "The remaining notes are on the crystal's structure and ground state.", "The gap in r²SCAN is typically 20 to 30% too narrow, by our tests."], "caution": "The crystal's structure or ground state is in some doubt; see the notes after the results.", "structure": {"cell": {"a": 5.69, "c": 11.279}, "sites": [["In", "4a", 0, 0, 0], ["Ga", "4b", 0, 0, 0.5], ["P", "8d", 0.2771, 0.25, 0.125]], "relaxed_in": "r²SCAN", "starting_structure": "a calculated one from the Alexandria database"}, "values": {"conductivity_W_per_m_K": 16, "conductivity_by_axis_W_per_m_K": {"a": 17, "b": 17, "c": 15}, "isotopically_pure_conductivity_W_per_m_K": 17, "conductivity_in_100_nm_grains_W_per_m_K": 6.6, "lattice_thermal_diffusivity_mm2_per_s": 9.4, "isochoric_heat_capacity_MJ_per_m3_K": 1.76, "heat_carriers": {"median_free_path_nm": 190, "median_speed_km_per_s": 2.7, "median_lifetime_ps": 63, "percent_of_heat_capacity_that_carries_half_the_heat": 0.94}, "frequency_below_which_heat_is_carried_cm-1": {"50%": 53, "90%": 102}, "percent_of_heat_by_frequency_cm-1": {"0 to 20": 6, "20 to 40": 24, "40 to 60": 29, "60 to 80": 23, "80 to 100": 7, "100 to 120": 4, "120 to 140": 3, "over 140": 4}, "percent_of_heat_by_branch": {"1": 29, "2": 27, "3": 25, "4": 2, "5": 3, "6": 3, "7 to 24": 10}, "modes_that_carry_the_most_heat": [{"branch": 3, "at": "q = (1/11, 0, 0)", "equivalent_wavevectors": 4, "frequency_cm-1": 27, "speed_km_per_s": 5.1, "lifetime_ps": 210, "percent_of_heat": 4.3}, {"branch": 3, "at": "q = (1/11, 0, 1/5)", "equivalent_wavevectors": 8, "frequency_cm-1": 44, "speed_km_per_s": 5.2, "lifetime_ps": 93, "percent_of_heat": 3.8}, {"branch": 1, "at": "q = (1/11, 0, 0)", "equivalent_wavevectors": 4, "frequency_cm-1": 18, "speed_km_per_s": 3.3, "lifetime_ps": 400, "percent_of_heat": 3.5}, {"branch": 3, "at": "q = (1/11, 1/11, 0)", "equivalent_wavevectors": 4, "frequency_cm-1": 42, "speed_km_per_s": 5.3, "lifetime_ps": 120, "percent_of_heat": 2.4}, {"branch": 3, "at": "q = (1/11, 1/11, 1/5)", "equivalent_wavevectors": 8, "frequency_cm-1": 55, "speed_km_per_s": 5.4, "lifetime_ps": 61, "percent_of_heat": 2.3}, {"branch": 1, "at": "q = (1/11, 0, 1/5)", "equivalent_wavevectors": 8, "frequency_cm-1": 20, "speed_km_per_s": 2.5, "lifetime_ps": 220, "percent_of_heat": 2.0}, {"branch": 3, "at": "q = (2/11, 1/11, 1/5)", "equivalent_wavevectors": 16, "frequency_cm-1": 72, "speed_km_per_s": 4.4, "lifetime_ps": 45, "percent_of_heat": 1.9}, {"branch": 3, "at": "q = (0, 0, 1/5)", "equivalent_wavevectors": 2, "frequency_cm-1": 30, "speed_km_per_s": 5.0, "lifetime_ps": 160, "percent_of_heat": 1.8}], "heat_capacity_weighted_anharmonic_linewidth_percent_of_frequency": 0.74, "cubic_forces_at_classical_thermal_displacements_percent_of_harmonic": 23, "four_phonon_percent_of_heat_carrying_phonons_scattering": 28, "tunnelling_percent_of_conductivity": 1}, "ground_state": {"method": "r²SCAN", "program": "dft", "energy_above_hull_meV_per_atom": 12, "magnetic_order": "none"}, "notes_on_the_results": {"notes": ["The conductivity would be 50% higher without four-phonon scattering, and unchanged in the relaxation-time approximation.", "Our own correction for the longest sound waves, which phono3py's mesh samples poorly, gives 11% of the conductivity.", "A separate calculation of its harmonic spectrum, by frozen waves, found no imaginary mode at its own wavevectors.", "The remaining notes are on the crystal's structure and ground state.", "Learned potentials relaxed some other structures of this formula and put them higher, and DFT didn't calculate them, so one may still be lower."]}, "run_times": {"this_property": ["Drawing of randomly displaced supercells: 1 s on 4 vCPUs (AMD EPYC).", "r²SCAN single point, 80 runs: from 6 s (40 atoms, 9 k-points) to 27 s (40 atoms, 12 k-points) on 16 vCPUs, summing to 12 min.", "r²SCAN single point, 64 runs: from 8 s (24 atoms, 12 k-points) to 23 s (32 atoms, 9 k-points) on 4 vCPUs (AMD EPYC), summing to 16 min.", "r²SCAN DFPT permittivity and Born charges with their ground state (8 atoms, 75 k-points, 8×8×8 k-mesh for the density and further k-points of its own for the field's response): 63 s on 4 vCPUs (AMD EPYC).", "phono3py and FourPhonon, phonon Boltzmann transport with three-phonon scattering and randomly sampled four-phonon processes, after a fit of force constants to given forces (8 atoms, 1,210 three-phonon q-points): 3.4 min on 16 vCPUs (AMD EPYC).", "Together these used 5.2 vCPU-hours."]}}